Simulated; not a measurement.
{"formula": "CaY2O4", "space_group": "Cmcm", "property": "point defect", "of": {"defect": "Y on Ca's site"}, "method": {"name": "r²SCAN supercell at one k-point, searched from several starting structures in PBEsol, corrected for its size, and set against HSE06's band edges", "program": "VASP 6.6.1, with our DFT code for the band edges and the permittivity, and pydefect 0.10.1 for the correction"}, "notes": ["Charges from +1 to −1 were calculated, in a supercell of 70 atoms whose images lie 9.9 Å apart. There, at one mean-value k-point, away from Γ, VASP relaxed ten defect structures with PBEsol, and then, with r²SCAN, the best at each charge that the defect held. A relaxation stops, often at its first step in the second functional, once it is predicted to gain under 4 meV more in the first or 8 meV in the second, and that gain is counted. One that runs out of steps may have up to 50 meV left. The size correction (after Kumagai and Oba) uses a static permittivity of 17 to 45 by axis.", "The remaining notes are on the crystal's structure and ground state.", "The gap in r²SCAN is typically 20 to 30% too narrow, by our tests."], "caution": "Some of these results are doubtful; see the notes after them.", "values": {"host_band_gap_eV": 4.72, "stable_charges": [1, 0], "further_charges_may_be_stable": true, "transition_levels": [{"charges": "+1/0", "above_valence_band_eV": 4.7, "below_conduction_band_eV": 0.02, "kind": "shallow donor"}], "formation_energy_with_fermi_level_at_valence_band_top_eV": {"+1": -4.54, "0": 0.16}, "formation_energy_with_fermi_level_in_mid_gap_eV": -2.18, "growth_for_these_energies": {"favours_the_defect": "most", "chemical_potentials_from_elements_at_0_K_eV": {"Y": -0.02, "Ca": 0.0}, "in_equilibrium_with": ["the phases into which the crystal would decompose, in its place", "elemental Ca", "solid CaO from the Materials Project", "solid Y₂O₃ from the Materials Project"]}, "opposite_growth": {"chemical_potentials_from_elements_at_0_K_eV": {"Y": -8.03, "Ca": -5.34}, "in_equilibrium_with": ["the phases into which the crystal would decompose, in its place", "O₂ gas at 1000 K and 1 bar", "solid CaO from the Materials Project", "solid Y₂O₃ from the Materials Project"], "adds_to_formation_energy_eV": 2.67}}, "structure": {"cell": {"a": 3.299, "b": 10.991, "c": 10.884}, "sites": [["Ca", "4c", 0, 0.1122, 0.25], ["Y", "8f", 0, 0.3677, 0.0745], ["O", "4a", 0, 0, 0], ["O", "4c", 0, 0.4673, 0.25], ["O", "8f", 0, 0.2673, 0.6133]], "relaxed_in": "r²SCAN", "starting_structure": "a calculated one from the Materials Project"}, "ground_state": {"method": "r²SCAN", "program": "our DFT code", "energy_above_hull_meV_per_atom": 74, "magnetic_order": "none"}, "notes_on_the_results": {"notes": ["Aligned by the mean electrostatic potential, HSE06's valence-band top lies 0.74 eV below r²SCAN's, and its conduction-band bottom 0.28 eV above r²SCAN's, whose gap is 3.70 eV with the supercell's settings. Unless it is said below, a deep level stays put while those edges move, so its depth changes by that edge's shift.", "The level (+1/0) is shallow: no deeper state of its electron was found by a search that began in PBEsol, and a hydrogen-like model with a calculated band mass of 0.81 free-electron masses binds it by roughly 0.019 eV.", "At a charge of +1, it has 6 O at 2.24 to 2.48 Å, where Ca had 6 O at 2.29 to 2.59 Å.", "These energies put the crystal 74 meV per atom above its competing phases of other formulas, so it is taken as level with them, which narrows the chemical potentials' range or fixes them.", "At a charge of −1 the extra electrons spread widely from each of the search's usual starting structures that settled in PBEsol, whose conduction band lies too low. So four distorted starting structures were relaxed again at a k-point where that band lies 0.67 eV higher. None gave a settled structure with those electrons localised in the gap. A DX centre isn't ruled out.", "O₂ is taken as no richer than at 1000 K and 1 bar, and all else is at 0 K. With the Fermi level less than 4.54 eV above the valence-band top its energy is below zero, so it would form until it had pushed the Fermi level back. No growth is in equilibrium with so unstable a crystal. Its own atoms' chemical potentials are on average 0.07 eV higher than those that are used, and one element's may be many times that, which would shift the formation energies, but not the levels.", "Only the nearest neighbours are listed, so longer bonds may be left out. HSE06 often makes so wide a gap too narrow, by a few tenths of an eV or, in the widest, by over 2 eV, so levels may lie further from one edge or both than is given, and one just inside the true gap may be missed. The edges' error also passes into the formation energies of charged states, and of those with a shallow or localised carrier.", "The remaining notes are on the crystal's structure and ground state.", "Another structure of this formula, one from the Materials Project in space group Fd-3m, lies 17 meV per atom below the crystal."], "on_the_method": {"known_error": "This sort of defect wasn't checked systematically, but donors' levels deeper than 0.1 eV were 0.4 eV from measured ones on average, and anion vacancies' 0.6 eV; formation energies were 0.5 eV off for Schottky and Frenkel pairs, nearly all in halides, and a like calculation of neutral oxygen vacancies was 0.8 eV off."}}, "run_times": {"this_property": ["Our DFT code, r²SCAN single point (14 atoms, 81 k-points): 7 s on 4 vCPUs (AMD EPYC).", "Our DFT code, HSE06 single point (14 atoms, 24 k-points): 10 s on 16 vCPUs (AMD EPYC).", "Our DFT code, r²SCAN single point with band energies (14 atoms, 96 k-points, bands at 4 k-points): 7 s on 4 vCPUs (AMD EPYC).", "Our DFT code, r²SCAN DFPT Γ-point phonons, permittivity and Born charges with their ground state (14 atoms, 81 k-points, further k-points of its own for the field's response): 35 s on 16 vCPUs (AMD EPYC).", "pydefect, finite-size charge corrections, 11 runs: 2 s each on 4 vCPUs (AMD EPYC), summing to 22 s.", "Its runs, timed or not, include those on the perfect crystal, and any on an element, but not those behind its hull of competing phases."]}}